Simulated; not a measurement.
{"formula": "LaSc(PO4)2", "space_group": "P-3m1", "property": "band gap", "method": {"name": "HSE06, without phonons or spin–orbit coupling, but for the values that name the coupling", "program": "dft"}, "structure": {"cell": {"a": 5.171, "c": 6.928}, "sites": [["La", "1a", 0, 0, 0], ["Sc", "1b", 0, 0, 0.5], ["P", "2d", "1/3", "2/3", 0.2259], ["O", "2d", "1/3", "2/3", 0.0059], ["O", "6i", 0.1715, 0.8285, 0.2994]], "relaxed_in": "r²SCAN", "starting_structure": "a calculated one from the Alexandria database"}, "values": {"band_gap_eV": 5.86, "gap_type": "direct", "valence_top_at": "Γ", "conduction_bottom_at": "Γ", "least_direct_gap_eV": 5.86, "band_gap_with_spin_orbit_eV": 5.87}, "ground_state": {"method": "r²SCAN", "program": "dft", "energy_above_hull_meV_per_atom": 62, "band_gap_eV": 4.45, "magnetic_order": "none"}, "notes_on_the_results": {"notes": ["The gap with spin–orbit coupling is HSE06's, plus the 0.01 eV that the coupling adds to the gap in r²SCAN on this structure."], "on_the_method": {"known_error": "In our tests on crystals other than halides to which it gave 4 to 6 eV, HSE06 missed 14 measured band gaps by 0.4 eV on average, nearly always too narrow, and 28 edges of absorption by as much, either way."}}, "run_times": {"this_property": ["HSE06 single point with band energies (12 atoms, 36 k-points, bands at 3 k-points): 14 s on 16 vCPUs (AMD EPYC).", "r²SCAN+SOC single point with band energies (12 atoms, 72 k-points, with a search for the band edges over many further k-points): 11 s on 16 vCPUs (AMD EPYC).", "Together these used 6.7 vCPU-minutes.", "Of these, the runs added for a study of the band edges with spin–orbit coupling (methods run: r²SCAN+SOC) used 2.9 vCPU-minutes.", "A calculation may also rest on runs that weren't added for it."]}}